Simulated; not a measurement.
{"formula": "BeSnSb2", "space_group": "I-42d", "property": "surface energy and band edges", "of": {"face": "(1 0 1)", "termination": "half a plane of Sb, with Sn at 0.68 Å beneath it as cut"}, "method": {"name": "r²SCAN+rVV10 on a slab, with HSE06 for the band edges that are marked so", "program": "dft", "known_error": "In our tests on ten faces, ionisation energies were on average 0.4 eV off in HSE06 and 0.8 in r²SCAN, and up to 1.1 and 1.7 too low (MgO), and seven faces' affinities 0.3 and 0.4 eV off on average, and up to 0.9 and 1.2; the surface energy is untested."}, "notes": ["The cut leaves half of one plane on each side, and a face that ends in a whole plane can have very different values.", "The cut breaks 7.3 Sn–Sb (2.82 Å) and 2.4 Be–Sb (2.46 Å) bonds per nm², for the two new faces together.", "The slab is bare and stoichiometric. A learned potential (PET-OMat) chose its cut and starting positions, from which r²SCAN+rVV10 relaxed it, with its middle held. A reconstruction may have been missed.", "The remaining notes are on the crystal's structure and ground state.", "With spin–orbit coupling a gap in r²SCAN+rVV10 is usually too narrow, so it needn't be nearer the real one than the gap without."], "caution": "Some of these results are doubtful; see the notes after them.", "values": {"surface_energy_J_per_m2": 0.89, "ionisation_energy_eV": 4.46, "electron_affinity_eV": 4.23, "ionisation_energy_hse06_eV": 4.56, "electron_affinity_hse06_eV": 4.0, "gap_at_face_eV": 0.23, "tensile_surface_stress_averaged_over_directions_N_per_m": 1.4, "outer_atoms_move_out_from_slab_middle_A": {"Sb": -0.26}}, "structure": {"cell": {"a": 6.054, "c": 12.141}, "sites": [["Be", "4a", 0, 0, 0], ["Sn", "4b", 0, 0, 0.5], ["Sb", "8d", 0.1978, 0.25, 0.125]], "relaxed_in": "r²SCAN+rVV10", "starting_structure": "a calculated one, made by putting other elements into a structure from the Materials Project or the Crystallography Open Database and relaxing it with the learned potential PET-OMat", "slab": {"atoms": 64, "thickness_A": 21.7, "surface_cell": {"a": 6.05, "b": 13.57, "gamma": 90.0}}}, "ground_state": {"method": "r²SCAN+rVV10", "program": "dft", "energy_above_hull_meV_per_atom": 0, "magnetic_order": "none"}, "notes_on_the_results": {"notes": ["Relaxing moves Sn atoms by up to 1.5 Å, so the values are of a face that has rearranged, and may no longer end as it was cut.", "The values leave out spin–orbit coupling, which takes the crystal's gap from 0.23 to 0.00 eV, and can move both band edges. If it inverts the bands, the real face may have states that cross the gap.", "Another cut of this face gives 0.96 J/m², as the mean of its two sides.", "Another cut of this face gives 0.85 J/m².", "The remaining notes are on the crystal's structure and ground state.", "In r²SCAN+rVV10, a gap as narrow as this crystal's is often half the real one, or less."]}, "run_times": {"this_property": ["The learned potential PET-OMat, first guess at the structure, which DFT may not use (8 atoms): 11 s on 4 vCPUs (AMD EPYC).", "The learned potential PET-OMat, screening and relaxations of candidate slabs, 4 runs (at most 128 atoms): from 49 s (1 face) to 3.6 min (13 faces) on 16 vCPUs, summing to 6.6 min.", "r²SCAN+rVV10 single point, 32 runs: from 15 s (16 atoms, 90 k-points) to 3.6 min (64 atoms, 40 k-points, cell with vacuum) on 16 vCPUs, summing to 37 min.", "r²SCAN+rVV10 single point, 4 runs: from 9 s (8 atoms, 128 k-points) to 38 s (16 atoms, 105 k-points) on 4 vCPUs (AMD EPYC), summing to 93 s.", "r²SCAN+rVV10 relaxation in a fixed cell, 13 runs (cell with vacuum): from 23 s (24 atoms, 9 k-points, 4 steps) to 3.6 min (64 atoms, 20 k-points, 5 steps) on 16 vCPUs, summing to 23 min.", "r²SCAN+rVV10 single point with band energies, 5 runs (cell with vacuum): from 61 s (40 atoms, 16 k-points, bands at 20 k-points) to 3.0 min (64 atoms, 15 k-points, bands at 14 k-points) on 16 vCPUs (AMD EPYC), summing to 10 min.", "r²SCAN+rVV10 single point with band energies (8 atoms, 75 k-points, bands at 1 k-point): 5 s on 4 vCPUs (AMD EPYC).", "HSE06 single point with band energies, 2 runs (8 atoms, 75 k-points): 20 s (bands at 2 k-points) and 21 s (bands at 3 k-points) on 16 vCPUs (AMD EPYC).", "HSE06 single point, 4 runs (cell with vacuum): from 5.3 min (24 atoms, 9 k-points) to 55 min (48 atoms, 6 k-points) on 16 vCPUs (AMD EPYC), summing to 2.4 h.", "HSE06 single point, 2 runs (48 atoms, 6 k-points, cell with vacuum): 36 to 37 min each on 32 vCPUs (AMD EPYC).", "Together these used 98 vCPU-hours.", "These runs were for 8 cuts of its faces together."]}}